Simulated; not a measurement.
{"formula": "NaBaBiZrO6", "space_group": "F-43m", "property": "spin–orbit splittings at the band edges", "method": {"name": "r²SCAN with spin–orbit coupling", "program": "dft", "known_error": "In our tests on 11 semiconductors with no atom heavier than tellurium, r²SCAN's split-off energies were typically 5% under the measured ones (in Carrier and Wei, arXiv:cond-mat/0403409), while its gaps are usually too narrow, and its spin splittings have had only one test against measurement (Sakano et al., arXiv:1205.3005)."}, "notes": ["The bands, and so the gap, were made self-consistent with spin–orbit coupling, with no atom moved.", "The remaining notes are on the crystal's structure and ground state.", "The gap in r²SCAN is typically 20 to 30% too narrow, by our tests."], "caution": "Some of these results are doubtful; see the notes after them.", "structure": {"cell": {"a": 8.324}, "sites": [["Na", "4a", 0, 0, 0], ["Ba", "4b", 0.5, 0.5, 0.5], ["Bi", "4c", 0.25, 0.25, 0.25], ["Zr", "4d", 0.75, 0.75, 0.75], ["O", "24g", 0.5003, 0.25, 0.25]], "relaxed_in": "r²SCAN", "starting_structure": "a calculated one from the Materials Project"}, "values": {"r²SCAN_gap_without_the_coupling_eV": 1.98, "r²SCAN_gap_with_the_coupling_eV": 2.02, "valence_top_at": "Γ", "conduction_bottom_at": "X", "valence_spin_splitting_meV": 0, "conduction_spin_splitting_meV": 0, "conduction_spin_splitting_coefficient_α_eV_Å": "under 0.05"}, "ground_state": {"method": "r²SCAN", "program": "dft", "energy_above_hull_meV_per_atom": 36, "magnetic_order": "none"}, "notes_on_the_results": {"notes": ["Without the coupling, the valence edge at Γ is a threefold level. With it, the second pair of levels there lies under 1 meV lower than the first, and the third 17 meV lower. The closest fit to one threefold level has a split-off energy of 17 meV. That doesn't count as a value, since without the coupling another level lies 771 meV lower, and the coupling here may be strong enough to mingle the two.", "Without the coupling, the conduction edge isn't a threefold level that lies clear of the other bands, so it gets no split-off energy.", "Spins at the valence edge: the band's two branches lie within 1 meV of each other. At Γ the level is fourfold, or nearly, so no one linear coefficient describes it.", "Spins at the conduction edge: the band's two branches lie within 1 meV of each other. Near X they have no splitting that is linear in k, or one with a coefficient under 0.05 eV Å.", "The remaining notes are on the crystal's structure and ground state.", "Another structure of this formula, one from the Materials Project in space group Pnnn, lies 6 meV per atom below the crystal."]}, "run_times": {"this_property": ["r²SCAN+SOC single point with band energies (10 atoms, 4×4×4 k-mesh, with a search for the band edges over many further k-points): 15 s on 16 vCPUs (Intel Xeon)."]}}